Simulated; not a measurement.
{"formula": "Ti4VGe3", "space_group": "I4/mcm", "property": "Bader charges", "method": {"name": "r²SCAN, with Bader's analysis of the density", "program": "our DFT code", "known_error": "In our tests on over 100 crystals, our DFT code's and VASP's mean charges of an element differed by 0.01 e in the median, and by about 0.3 e at most, in perchlorates, where our DFT code's match a calculation with all the electrons."}, "notes": ["Sites are numbered by element in the order of the structure's list, and are given only where an element's atoms differ by 0.05 e or more.", "A Bader charge is not an oxidation state: in a salt it's usually smaller, and in an alloy it also counts how the atoms share the space.", "Our own script averages the atoms' charges, and gives any maximum of the density on a bond between two like atoms of a non-metal or metalloid to those atoms.", "Electrons between the atoms, as in an electride, count as an atom's unless the density has a maximum there."], "caution": "The crystal's structure or ground state is in some doubt; see the notes after the results.", "values": {"mean_charges_e": {"Ti": 1.1, "V": 0.58, "Ge": -1.66}, "charges_of_unlike_sites_e": {"Ge1": -1.51, "Ge2": -1.74}, "mean_basin_volumes_Å3": {"Ti": 11.5, "V": 12.4, "Ge": 21.6}}, "structure": {"cell": {"a": 9.916, "c": 5.014}, "sites": [["Ti", "16k", 0.0802, 0.222, 0], ["V", "4b", 0, 0.5, 0.25], ["Ge", "4a", 0, 0, 0.25], ["Ge", "8h", 0.1584, 0.6584, 0]], "relaxed_in": "r²SCAN", "starting_structure": "a calculated one from the Alexandria database"}, "ground_state": {"method": "r²SCAN", "program": "our DFT code", "energy_above_hull_meV_per_atom": 20, "magnetic_order": "antiferromagnetic"}, "notes_on_the_results": {"notes": ["The remaining notes are on the crystal's structure and ground state.", "Only some starts reach its moments, and DFT often gives such a metal moments that the real one lacks, so this one's may not be real."]}, "run_times": {"this_property": ["Our DFT code, r²SCAN single point with Bader charges (32 atoms, 180 k-points, spin-polarised): 2.4 min on 16 vCPUs (AMD EPYC)."]}}